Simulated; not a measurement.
{"formula": "BaAg2SiTe4", "space_group": "I222", "property": "electric field gradients and quadrupole couplings", "method": {"name": "r²SCAN+rVV10", "program": "dft", "known_error": "In our tests on 74 crystals, 83 quadrupole couplings of various elements lay typically 10% from the measured ones, and within 25% four times in five, though small ones can be far off."}, "notes": ["The gradients are for atoms at rest. Vzz is the tensor's principal value of largest size. A coupling is the size of eQVzz/h, for the isotope's tabulated quadrupole moment Q (Stone, IAEA, INDC(NDS)-0833, 2021).", "Spin–orbit coupling is left out, which can move the gradients at and beside Te. In our tests it moved some heavy elements' by next to nothing, and Bi's in Bi₂Se₃ by over half.", "The remaining notes are on the crystal's structure and ground state.", "r²SCAN+rVV10 puts Cu's and Ag's filled d levels too high, so such a compound's gap is typically 0.6 to 1.1 eV too narrow, and can close."], "structure": {"cell": {"a": 7.485, "b": 7.745, "c": 8.685}, "sites": [["Ag", "4i", 0, 0, 0.3258], ["Ba", "2b", 0.5, 0, 0], ["Si", "2d", 0, 0.5, 0], ["Te", "8k", 0.1942, 0.3069, 0.8372]], "relaxed_in": "r²SCAN+rVV10", "starting_structure": "a calculated one, made by putting other elements into a structure from the Materials Project or the Crystallography Open Database and relaxing it with the learned potential PET-OMat"}, "values": {"sites": {"Ag": {"Vzz_1e21_V_per_m2": -12.1, "asymmetry": 0.34}, "Ba": {"Vzz_1e21_V_per_m2": -2.21, "asymmetry": 0.17, "Vzz_axis": "along c", "isotope": "137Ba", "quadrupole_coupling_size_MHz": 12.6, "highest_NQR_line_MHz": 6.33}, "Si": {"Vzz_1e21_V_per_m2": 0.66, "asymmetry": 0.49}, "Te": {"Vzz_1e21_V_per_m2": 41.0, "asymmetry": 0.7}}}, "ground_state": {"method": "r²SCAN+rVV10", "program": "dft", "energy_above_hull_meV_per_atom": 13, "magnetic_order": "none"}, "run_times": {"this_property": ["r²SCAN+rVV10 single point with electric field gradients (8 atoms, 192 k-points): 28 s on 4 vCPUs (AMD EPYC)."]}}